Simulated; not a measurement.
{"formula": "BaCu(SeO3)2", "space_group": "C2/c", "property": "dielectric response", "method": {"name": "r²SCAN finite displacements for the vibrations and the Born charges, by forces and Berry phases, and HSE06 perturbation theory for the electronic permittivity, at 0 K, in its magnetic order and averaged over that order's domains", "program": "dft", "known_error": "In our tests of this method on magnetic insulators in which HSE06 gave a value, most of them with a U, the electronic permittivity was typically 5% from the measured one (12 crystals, whose mean errors reached 10%), and the static one typically 7% (15, many measured at room temperature, whose mean errors reached 21%)."}, "notes": ["Perturbation theory here doesn't take r²SCAN with spin, so the electronic permittivity is HSE06's, on the same structure.", "The indices and the reflectance, at normal incidence, hold well below the gap and above the vibrations, and the polarisability is by Clausius and Mossotti's relation. A single permittivity is a mean over directions, and the single index and the reflectance follow from the mean electronic permittivity. The principal indices are listed lowest first, and the birefringence is their spread.", "Tensors have x along a and y in the plane of a and b, and a Born tensor is that of the atom at its site's listed position, with a row for each direction of the field. An element's sites are numbered in the structure's order.", "The listed frequencies are harmonic, at Γ and transverse, with each degenerate set given once. Stability away from Γ wasn't calculated.", "The remaining notes are on the crystal's structure and ground state.", "r²SCAN can choose the wrong magnetic order, or give one to a crystal that really has none."], "caution": "The crystal's structure or ground state is in some doubt; see the notes after the results.", "structure": {"cell": {"a": 8.15, "b": 5.156, "c": 15.831, "beta": 90.69}, "sites": [["Ba", "4e", 0, 0.0232, 0.25], ["Cu", "4a", 0, 0, 0], ["Se", "8f", 0.1397, 0.4941, 0.4099], ["O", "8f", 0.0253, 0.2875, 0.0794], ["O", "8f", 0.0414, 0.2118, 0.9034], ["O", "8f", 0.1827, 0.4538, 0.3073]], "relaxed_in": "r²SCAN", "starting_structure": "a measured one from the Crystallography Open Database"}, "values": {"static_permittivity": 7.48, "electronic_permittivity": 3.15, "ionic_permittivity": 4.33, "refractive_index": 1.77, "principal_refractive_indices": [1.65, 1.805, 1.859], "birefringence": 0.209, "reflectance_below_the_gap": 0.078, "electronic_polarisability_Å3_per_formula_unit": 16.6, "static_permittivity_tensor": [[6.48, 0, -0.79], [0, 9.37, 0], [-0.79, 0, 6.58]], "electronic_permittivity_tensor": [[2.88, 0, -0.24], [0, 3.45, 0], [-0.24, 0, 3.1]], "born_charges_e": [{"site": "Ba", "mean": 2.79, "tensor": [[2.53, 0, -0.05], [0, 2.54, 0], [-0.16, 0, 3.3]]}, {"site": "Cu", "mean": 1.85, "tensor": [[1.06, 0.03, -0.33], [0.34, 2.63, -0.23], [-0.06, 0, 1.85]]}, {"site": "Se", "mean": 2.69, "tensor": [[2.25, 0.02, -0.71], [0.45, 3.51, -0.06], [-1.04, 0.21, 2.31]]}, {"site": "O1", "mean": -1.68, "tensor": [[-1.58, 0.66, 0.11], [1.26, -2.22, -0.26], [0.57, -0.42, -1.23]]}, {"site": "O2", "mean": -1.67, "tensor": [[-1.08, -0.56, 0.01], [-0.98, -2.61, -0.02], [0.25, 0.36, -1.31]]}, {"site": "O3", "mean": -1.67, "tensor": [[-1.39, -0.03, 0.78], [-0.11, -1.26, -0.25], [0.33, -0.27, -2.35]]}], "infrared_active_frequencies_cm-1": [49, 53, 76, 77, 86, 112, 119, 140, 152, 157, 179, 183, 235, 243, 282, 284, 301, 315, 354, 361, 488, 490, 540, 559, 659, 661, 723, 760, 814, 839], "permittivity_that_each_adds": [0.05, 0.1, 0.98, 0.33, 0.0, 0.33, 0.0, 0.67, 0.17, 0.01, 0.03, 0.02, 0.04, 0.04, 0.32, 0.0, 0.18, 0.0, 0.04, 0.13, 0.0, 0.04, 0.11, 0.01, 0.04, 0.41, 0.22, 0.02, 0.04, 0.0], "other_optical_frequencies_cm-1": [31, 49, 73, 79, 93, 108, 112, 117, 138, 146, 156, 218, 231, 271, 281, 362, 364, 426, 429, 528, 529, 654, 655, 759, 762, 840, 840], "highest_polar_longitudinal_frequency_cm-1": 846}, "ground_state": {"method": "r²SCAN", "program": "dft", "energy_above_hull_meV_per_atom": 0, "magnetic_order": "antiferromagnetic"}, "notes_on_the_results": {"notes": ["Of the 4.33 that the ions add to the mean permittivity, 0.98 comes from the vibration at 76 cm⁻¹ (kinetic energy 61% Ba, 14% O, 13% Se and 12% Cu), 0.67 from that at 140 cm⁻¹ (62% Ba, 19% O and 11% Cu) and 0.41 from that at 661 cm⁻¹ (84% O and 16% Se). The lowest vibration that adds 0.1 or more is at 53 cm⁻¹ (45% Se, 30% O and 24% Cu), and adds 0.10. The polar vibrations' mean frequency, weighted by what each adds and taken over inverse squares, is 112 cm⁻¹. That leaves out those under 53 cm⁻¹, which together add only 0.05.", "The lowest optical vibration's kinetic energy is 50% Ba, 27% Se and 23% O, and the highest one's 85% O and 15% Se.", "The structure's symmetry forbids piezoelectricity.", "For comparison, the crystal was relaxed again and calculated wholly in PBEsol, with a U of 7 eV on Cu. Its volume there is 1.2% smaller. That gives a mean electronic permittivity of 3.71 and a static one of 8.53, with the lowest vibration at 29 cm⁻¹. That relaxation, and any run in PBEsol with phonons or Berry phases, count in this record's times, but not in its values.", "The remaining notes are on the crystal's structure and ground state.", "Without a U, the gap in r²SCAN of a compound with moments on an open d shell can be several times too narrow."]}, "run_times": {"this_property": ["r²SCAN finite-difference Γ-point phonons with their ground state (40 atoms, 24 k-points, spin-polarised): 3.0 h on 16 vCPUs (AMD EPYC).", "r²SCAN single point with Berry-phase polarisation, 61 runs (40 atoms, 48 k-points, spin-polarised): 4.7 to 21 min each on 16 vCPUs, summing to 8.4 h.", "HSE06 single point (40 atoms, 8 k-points, spin-polarised): 56 s on 16 vCPUs (AMD EPYC).", "HSE06 DFPT permittivity and Born charges with their ground state (40 atoms, 8 k-points, spin-polarised): 39 min on 32 vCPUs (AMD EPYC).", "PBEsol+U single point, 3 runs (40 atoms, spin-polarised): from 13 s (16 k-points) to 50 s (64 k-points) on 16 vCPUs (AMD EPYC), summing to 81 s.", "PBEsol+U search for the lowest filling of the orbitals (40 atoms, 6 k-points, spin-polarised, light settings): 46 s on 4 vCPUs (AMD EPYC).", "PBEsol+U relaxation (40 atoms, 16 k-points, spin-polarised, 8 steps): 38 s on 16 vCPUs (AMD EPYC).", "PBEsol+U single point with band energies, 2 runs (40 atoms, 64 k-points, spin-polarised): 74 s (bands at 59 k-points) and 1.9 min (bands at 73 k-points) on 16 vCPUs (AMD EPYC).", "PBEsol+U DFPT Γ-point phonons, permittivity and Born charges with their ground state (40 atoms, 24 k-points, 6×6×6 k-mesh for the field's response in a reduced basis, spin-polarised): 3.9 h on 32 vCPUs (Intel Xeon).", "Together these used 329 vCPU-hours."]}}